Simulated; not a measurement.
{"formula": "Ni2TeSe", "space_group": "Amm2", "property": "Bader charges", "method": {"name": "r²SCAN, with Bader's analysis of the density", "program": "our DFT code", "known_error": "In our tests on over 100 crystals, our DFT code's and VASP's mean charges of an element differed by 0.01 e in the median, and by about 0.3 e at most, in perchlorates, where our DFT code's match a calculation with all the electrons."}, "notes": ["Sites are numbered by element in the order of the structure's list, and are given only where an element's atoms differ by 0.05 e or more.", "A Bader charge is not an oxidation state: in a salt it's usually smaller, and in an alloy it also counts how the atoms share the space.", "Our own script averages the atoms' charges, and gives any maximum of the density on a bond between two like atoms of a non-metal or metalloid to those atoms.", "Electrons between the atoms, as in an electride, count as an atom's unless the density has a maximum there.", "The values leave out spin–orbit coupling."], "values": {"mean_charges_e": {"Ni": 0.2, "Te": 0.02, "Se": -0.43}, "charges_of_unlike_sites_e": {"Ni1": 0.17, "Ni2": 0.23}, "mean_basin_volumes_Å3": {"Ni": 12.6, "Te": 24.8, "Se": 21.8}}, "structure": {"cell": {"a": 4.45, "b": 4.819, "c": 6.698}, "sites": [["Ni", "2a", 0, 0, 0], ["Ni", "2b", 0.5, 0, 0.2053], ["Te", "2a", 0, 0, 0.3773], ["Se", "2b", 0.5, 0, 0.8497]], "relaxed_in": "r²SCAN", "starting_structure": "a calculated one from the Alexandria database"}, "ground_state": {"method": "r²SCAN", "program": "our DFT code", "energy_above_hull_meV_per_atom": 118, "magnetic_order": "none"}, "run_times": {"this_property": ["Our DFT code, r²SCAN single point with Bader charges (4 atoms, 3,072 k-points): 1.8 min on 4 vCPUs (Intel Xeon)."]}}